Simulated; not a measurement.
{"formula": "Rh2MnSi", "space_group": "P4/mmm", "property": "relaxed structure and formation energy", "method": {"name": "r²SCAN", "program": "dft", "known_error": "On magnetic metals in our tests, it missed measured formation enthalpies by 0.08 eV per atom and volumes by 2% on average. Its competing phases and elements may have used any of our builds. Put on one zero, their energies agreed within 0.13 meV per atom in nine of ten, but about one magnetic run in fifty ended in another state."}, "notes": ["A learned potential took the relaxation's first steps, and DFT finished it. No distortion of lower symmetry was looked for, except any that an order of spins or orbitals brings, so the crystal may be unstable against one.", "The hull is built from a list of measured and predicted phases of these elements, in the same method. Most of those were relaxed by a learned potential and then loosely by DFT, which in a few left the potential's cell as it was.", "In our tests the cohesive energies of 22 transition metals missed by 0.4 eV per atom on average, and a compound carries its elements' errors in proportion.", "The states at the Fermi level are averaged over about 0.1 eV.", "The formation energy is relative to fcc Rh, antiferromagnetic δ-Mn (lower in r²SCAN than its usual form) and diamond Si.", "r²SCAN can give a metal moments that are too large, or that the real one lacks, and can choose the wrong order."], "values": {"formation_energy_eV_per_atom": -0.665, "energy_above_hull_meV_per_atom": 78, "cohesive_energy_eV_per_atom": 5.36, "band_gap_eV": 0.0, "states_at_fermi_level_per_eV_per_atom": 0.34, "unenhanced_sommerfeld_coefficient_mJ_per_K2_per_mol_of_atoms": 0.79, "density_g_per_cm3": 9.05, "volume_Å3_per_atom": 13.25, "magnetic_order": "ferromagnetic", "kind_of_order_is_decided_in_this_method": true, "net_moment_μB_per_formula_unit": 4.93, "dimensions_of_bonding": 3, "is_polar": false, "nearest_neighbours_Å": {"Rh–Mn": 2.58, "Rh–Si": 2.58}, "neighbours": {"Rh": "4 Mn at 2.58 Å, 4 Si at 2.58 Å and 6 Rh (4 at 2.94 and 2 at 3.07 Å)", "Mn": "8 Rh at 2.58 Å, 4 Si at 2.94 Å and 2 Mn at 3.07 Å", "Si": "8 Rh at 2.58 Å and 4 Mn at 2.94 Å"}, "shortest_distances_of_other_pairs_Å": {"Si–Si": 3.07}, "lowest_mixture_of_other_formulas": [{"formula": "Mn2Rh3Si", "space_group": "Cmmm", "share_of_atoms": 0.6, "formation_energy_eV_per_atom": -0.672, "structure_is_from": "Alexandria"}, {"formula": "Rh3Si2", "space_group": "P-3m1", "share_of_atoms": 0.25, "formation_energy_eV_per_atom": -0.858, "structure_is_from": "the Materials Project"}, {"formula": "MnRhSi", "space_group": "Pnma", "share_of_atoms": 0.15, "formation_energy_eV_per_atom": -0.724, "structure_is_from": "the Materials Project"}], "energy_above_that_mixture_meV_per_atom": 62}, "structure": {"cell": {"a": 4.157, "c": 3.067}, "sites": [["Rh", "2e", 0, 0.5, 0.5], ["Mn", "1a", 0, 0, 0], ["Si", "1c", 0.5, 0.5, 0]], "relaxed_in": "r²SCAN", "before_relaxation": {"source": "a calculated one from the Open Quantum Materials Database", "space_group": "P4/mmm", "cell": {"a": 4.108, "c": 3.194}, "sites": [["Rh", "2e", 0, 0.5, 0.5], ["Mn", "1a", 0, 0, 0], ["Si", "1c", 0.5, 0.5, 0]]}}, "notes_on_the_results": {"notes": ["The crystal lies 78 meV per atom above another structure of this formula, one from the Materials Project in space group Fm-3m. That structure has a formation energy of −0.743 eV per atom and 13.1 Å³ per atom, and is listed with 4 atoms in its primitive cell. On its own mesh of k-points, that structure's gap is zero in r²SCAN."]}, "run_times": {"relaxation_and_ground_state": ["The learned potential PET-OMat, first guess at the structure, which DFT may not use (4 atoms): 12 s on 4 vCPUs (AMD EPYC).", "r²SCAN single point, 15 runs (spin-polarised): from 7 s (4 atoms, 160 k-points) to 52 s (8 atoms, 792 k-points) on 4 vCPUs (Intel Xeon), summing to 4.4 min.", "r²SCAN single point, 2 runs (16 atoms, spin-polarised, light settings): 7 s (144 k-points) and 17 s (192 k-points) on 16 vCPUs (Intel Xeon).", "r²SCAN relaxation (4 atoms, 686 k-points, spin-polarised, 6 steps): 27 s on 4 vCPUs (Intel Xeon).", "r²SCAN relaxation, 4 runs (spin-polarised): from 13 s (8 atoms, 392 k-points, 5 steps) to 21 s (4 atoms, 3,840 k-points, 6 steps) on 16 vCPUs (Intel Xeon), summing to 64 s.", "r²SCAN single point with band energies (4 atoms, 3,840 k-points, bands at 354 k-points, spin-polarised): 11 s on 16 vCPUs (Intel Xeon).", "Together these used 47 vCPU-minutes."]}}